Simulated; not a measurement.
{"formula": "LaCuSe2", "space_group": "P2_1/c", "property": "electric field gradients and quadrupole couplings", "method": {"name": "r²SCAN+rVV10", "program": "dft", "known_error": "In our tests on 74 crystals, 83 quadrupole couplings of various elements lay typically 10% from the measured ones, and within 25% four times in five, though small ones can be far off."}, "notes": ["The gradients are for atoms at rest. Vzz is the tensor's principal value of largest size. A coupling is the size of eQVzz/h, for the isotope's tabulated quadrupole moment Q (Stone, IAEA, INDC(NDS)-0833, 2021). A site's number counts its element's sites in the structure's order.", "The remaining notes are on the crystal's structure and ground state.", "A crystal with this formula and space group has been made, but this one began from another, predicted structure, and needn't have the same arrangement of atoms.", "r²SCAN+rVV10 puts Cu's and Ag's filled d levels too high, so such a compound's gap is typically 0.6 to 1.1 eV too narrow, and can close."], "caution": "Some of these results are doubtful; see the notes after them.", "structure": {"cell": {"a": 6.796, "b": 7.114, "c": 8.148, "beta": 107.51}, "sites": [["La", "4e", 0.2704, 0.2143, 0.4436], ["Cu", "4e", 0.2411, 0.7363, 0.6755], ["Se", "4e", 0.06, 0.7079, 0.8828], ["Se", "4e", 0.5004, 0.0084, 0.2294]], "relaxed_in": "r²SCAN+rVV10", "starting_structure": "a calculated one from the Alexandria database"}, "values": {"sites": {"La": {"Vzz_1e21_V_per_m2": 8.13, "asymmetry": 0.97, "isotope": "139La", "quadrupole_coupling_size_MHz": 40.5, "highest_NQR_line_MHz": 7.81}, "Cu": {"Vzz_1e21_V_per_m2": 1.2, "asymmetry": 0.04, "Vzz_axis": "at 77° to its shortest bond (to Se)", "isotope": "63Cu", "quadrupole_coupling_size_MHz": 6.36, "highest_NQR_line_MHz": 3.18}, "Se1": {"Vzz_1e21_V_per_m2": 7.98, "asymmetry": 0.96}, "Se2": {"Vzz_1e21_V_per_m2": 6.93, "asymmetry": 0.02}}}, "ground_state": {"method": "r²SCAN+rVV10", "program": "dft", "energy_above_hull_meV_per_atom": 46, "magnetic_order": "none"}, "notes_on_the_results": {"notes": ["Among the atoms of Cu, Vzz lies along 2 different directions.", "By Löwdin's projections, Cu's d orbitals hold 9.79 electrons, and dxy + dx²−y² − (dxz + dyz)/2 − dz² is −0.01, with z along the axis of Vzz. These counts move charge from anions to cations, so they compare only between sites with like neighbours, and to about 0.03 electron. A positive imbalance makes Vzz more positive, but uneven p orbitals, which aren't counted, often outweigh it.", "Where the asymmetry is near 1, Vzz's sign and axis say little.", "The remaining notes are on the crystal's structure and ground state.", "The crystal's relaxation moved far from the starting structure.", "The crystal lies 46 meV per atom above another structure of this formula, a measured one (COD 1532579) in space group P2_1/c too but with its atoms arranged differently."]}, "run_times": {"this_property": ["r²SCAN+rVV10 single point with electric field gradients (16 atoms, 120 k-points): 18 s on 16 vCPUs (AMD EPYC).", "r²SCAN+rVV10 single point (16 atoms, 120 k-points): 26 s on 16 vCPUs (AMD EPYC).", "Together these used 12 vCPU-minutes."]}}